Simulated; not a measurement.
{"molecule": "GaCl2(NEt2)", "what": "The cross section and rate for the ionisation of dichloro(diethylamido)gallium by electrons, with its polarisability, in the gas", "formula": "C4H10Cl2GaN", "ligands": {"NEt2": "diethylamido"}, "about": "Each species is calculated as one molecule in vacuum, in its lowest form found. Molecules are chosen to fill series, and some have never been made.", "series": ["The ions of MCl2(NEt2), in the gas", "The ions of Ga(NEt2)X2, in the gas", "The ions of GaCl2X, in the gas", "The ions of GaClₙ(NEt2), in the gas", "The ions of GaCl₃₋ₙ(NEt2)ₙ, in the gas"], "method": {"structure": "The lowest form found of the neutral, a singlet, from starts that the learned potential OrbMol-v2 proposed. It was relaxed in ωB97X-D3(BJ), in PySCF.", "cross_section": "The binary-encounter-Bethe (BEB) model of Kim and Rudd (Phys. Rev. A 50, 3954), a formula with no fitted constant, on the binding and kinetic energies of Hartree–Fock orbitals from PySCF 2.15.1. Those are in def2-TZVP. The level with the largest share (99%) of the orbital that ωB97X-D3(BJ)'s ion lacks is moved to ωB97M-V's vertical ionisation energy, as is any that lies above that, and the others keep Hartree–Fock's energies, which are often too deep. The rates depend strongly on those levels, so they're rougher than the peak. It's the total over all the ions that a collision gives, but leaves out excitation followed by autoionisation. Orbitals of like energies are listed together. Atoms beyond Ne have that basis uncontracted, and SBKJC core potentials, after Huo and Kim (Chem. Phys. Lett. 319, 576). Ionisation from those cores is left out.", "on_G₀W₀'s_levels": "The same sum, on ωB97X-D3(BJ)'s orbitals in that basis, with their binding energies from PySCF's G₀W₀ (density-fitted, by analytic continuation), and with no level moved. Each estimates a band of the photoelectron spectrum, without spin–orbit coupling, though beyond about 20 eV a real band often breaks up into satellites. Levels that DFT puts deeper than 40 eV only keep DFT's energies, and are marked so. A level's make-up is Löwdin's, in the free atoms' orbitals.", "dipole_and_polarisability": "ωB97M-V without its VV10 term, in PySCF, with all electrons in x2c-TZVPPall and diffuse functions. The polarisability is the electronic part alone, from the dipole in small static fields."}, "checks_against_measurements": ["On 13 measured peak cross sections of main-group molecules (etchants, CO2 and halides of Si, Ga, Ge and Sn), BEB on Hartree–Fock's levels is off by a mean of 1.54 Å² (20.6%), and it misses the limits that were set beforehand (20% in values, 50% in their differences, and 85% of those with the right sign). Its mean signed error is -9.8%, and its largest is 3.71 Å². Its differences between related molecules are 38% off, and 10 of the 11 that are clearly not zero have the right sign. On those 13, BEB on G₀W₀'s levels is off by 22.7%, and misses the limits too. On 7 more (alcohols, oxides of nitrogen and C2H2), which are too few to judge, the two are off by 12.5% and 20.6%, or 16.1% and 19.5% with a rough value for SiMe4.", "The rates, and the cross sections away from the peak, aren't checked.", "On 240 measured photoelectron bands up to 20 eV, of 50 small closed-shell molecules with no metal (matched in order), G₀W₀ is off by a mean of 0.24 eV (1.6%) and at most 1.0 eV, which passes the limit of 3% that was set beforehand. On 58 measured first bands of closed shells, many with heavy atoms, G₀W₀ is off by a mean of 0.15 eV (1.3%) and at most 0.5 eV, which passes the limit of 3% that was set beforehand. Radicals' aren't checked.", "On 16 measured polarisabilities (of hydrides, halides, three metallocenes and OsO4), ωB97M-V is off by a mean of 0.31 Å³ (3.6%), which passes the limit of 6% that was set beforehand, as do its trends. It had no case like this one, so this counts as unchecked."], "vertical_ionisation_energy_eV": {"ωB97M-V": 8.59, "PBE0-D3(BJ)": 8.42, "r²SCAN-D4": 8.33, "B2GP-PLYP-D3(BJ)": 8.61}, "Hartree–Fock_orbitals_[binding_eV,kinetic_eV,electrons]": [[9.9, 44.5, 2, "moved to the ionisation energy"], [12.3, 37.9, 2], [12.5, 25.3, 4], [12.9, 26.5, 2], [13.1, 22.7, 2], [13.6, 30.4, 4], [14.1, 33.1, 2], [14.3, 28.2, 4], [15.3, 27.9, 2], [15.6, 34.1, 2], [16.2, 26.6, 4], [17.6, 29.3, 2], [18.5, 27.3, 2], [21.5, 38.6, 2], [23.6, 35.6, 2], [26.4, 41.8, 2], [28.1, 37.5, 2], [29.2, 32.0, 4], [32.2, 143.7, 2], [33.5, 342.3, 8], [33.9, 245.9, 2], [124.5, 166.7, 6], [180.4, 88.5, 2], [306.0, 435.9, 8], [423.3, 601.9, 2]], "BEB_cross_section_Å²": {"10 eV": 0.218, "12 eV": 0.527, "15 eV": 2.2, "20 eV": 6.87, "30 eV": 13.7, "50 eV": 19.6, "70 eV": 20.9, "100 eV": 20.5, "200 eV": 16.4, "500 eV": 9.8, "1000 eV": 6.02}, "its_peak": {"eV": 76, "Å²": 20.9}, "BEB_rate_coefficient_for_Maxwellian_electrons_m³_per_s": {"kT = 2 eV": {"value": 4.1e-16, "with_the_methods'_highest_and_lowest_ionisation_energies": [4.1e-16, 4.6e-16]}, "kT = 3 eV": {"value": 3.5e-15, "with_the_methods'_highest_and_lowest_ionisation_energies": [3.5e-15, 3.7e-15]}, "kT = 5 eV": {"value": 2.4e-14, "with_the_methods'_highest_and_lowest_ionisation_energies": [2.4e-14, 2.5e-14]}, "kT = 10 eV": {"value": 1.4e-13, "with_the_methods'_highest_and_lowest_ionisation_energies": [1.4e-13, 1.4e-13]}}, "on_G₀W₀'s_levels": {"G₀W₀_levels_[binding_eV,kinetic_eV,electrons,make-up]": [[8.9, 46.2, 2, "66% N 2p"], [11.6, 40.0, 2, "42% Cl 3p, 20% N 2p"], [11.7, 26.4, 4, "97% Cl 3p"], [12.2, 27.5, 2, "54% Cl 3p, 21% C 2p"], [12.3, 23.6, 2, "80% Cl 3p"], [12.7, 30.4, 2, "41% C 2p, 37% H 1s"], [12.9, 32.7, 2, "55% Cl 3p"], [13.2, 34.2, 2, "61% C 2p"], [13.5, 28.6, 4, "44% C 2p, 31% H 1s"], [14.4, 29.9, 2, "49% C 2p, 23% H 1s"], [14.4, 34.7, 2, "60% C 2p"], [15.1, 28.3, 2, "64% C 2p, 25% H 1s"], [15.3, 25.5, 2, "35% Cl 3p, 28% C 2p"], [16.3, 30.4, 2, "55% C 2p, 21% N 2p"], [17.1, 28.6, 2, "43% C 2p"], [19.3, 41.2, 2, "29% H 1s, 24% C 2p"], [21.1, 37.3, 2, "36% C 2s, 31% H 1s"], [23.1, 48.5, 2, "41% C 2s, 26% H 1s"], [24.5, 51.2, 2, "52% C 2s, 23% H 1s"], [24.6, 97.8, 2, "57% Cl 3s, 21% Ga 3d"], [25.0, 122.0, 2, "58% Cl 3s, 29% Ga 3d"], [26.9, 308.0, 2, "85% Ga 3d"], [27.2, 248.7, 4, "72% Ga 3d, 23% Cl 3s"], [27.3, 353.5, 4, "100% Ga 3d"], [28.2, 74.3, 2, "39% N 2s, 24% C 2s"], [106.4, 165.5, 6, "100% Ga 3p", "DFT's"], [157.3, 87.9, 2, "99% Ga 3s", "DFT's"], [280.0, 435.5, 8, "99% C 1s", "DFT's"], [392.4, 601.4, 2, "100% N 1s", "DFT's"]], "BEB_cross_section_Å²": {"10 eV": 0.15, "12 eV": 0.519, "15 eV": 2.94, "20 eV": 8.3, "30 eV": 15.8, "50 eV": 21.8, "70 eV": 23.1, "100 eV": 22.4, "200 eV": 17.9, "500 eV": 10.7, "1000 eV": 6.6}, "its_peak": {"eV": 74, "Å²": 23.1}, "BEB_rate_coefficient_for_Maxwellian_electrons_m³_per_s": {"kT = 2 eV": 4.7e-16, "kT = 3 eV": 4.1e-15, "kT = 5 eV": 2.9e-14, "kT = 10 eV": 1.6e-13}, "agreement": "Its first level, at 8.91 eV, is 4% above ωB97M-V's vertical ionisation energy. Its peak is 10% above that on Hartree–Fock's levels, and its rate at kT = 3 eV is 20% above theirs."}, "in_ωB97M-V": {"dipole_moment_D": 2.85, "mean_polarisability_Å³": 17.0}, "atoms_in_ωB97X-D3(BJ)_Å": "Ga 0.000 0.000 0.000; Cl -0.172 1.976 -0.765; Cl 0.956 -0.284 1.877; C -0.361 -1.573 -3.394; C -1.280 -1.228 -2.223; N -0.644 -1.397 -0.920; C -0.564 -2.758 -0.398; C -1.869 -3.240 0.234; H 0.515 -0.906 -3.406; H 0.003 -2.611 -3.331; H -0.893 -1.461 -4.353; H -1.616 -0.183 -2.320; H -2.194 -1.847 -2.265; H 0.242 -2.804 0.351; H -0.263 -3.443 -1.212; H -2.705 -3.202 -0.482; H -1.773 -4.281 0.583; H -2.133 -2.610 1.099", "run_times": ["ωB97X-D3(BJ) relaxations of a neutral species, with its vibrations, and its single points in four functionals and with spin–orbit coupling, and its ions at that structure, its Hartree–Fock orbitals and its dipole in small fields, in PySCF (18 atoms): 904 s on 8 vCPUs (AMD EPYC).", "ωB97X-D3(BJ) single points of a neutral and its cation, with the neutral's Hartree–Fock orbitals and G0W0 levels, in PySCF (18 atoms): 251 s on 8 vCPUs (AMD EPYC)."]}